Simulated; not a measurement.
{"formula": "Cu2MgSiSe4", "space_group": "Pmn2_1", "property": "point defect", "of": {"defect": "N on Se's site", "site": ["Se", "2a", 0, 0.6967, 0.344]}, "method": {"name": "HSE06 supercell at one k-point, with the atoms relaxed from where r²SCAN left them after a search in PBEsol, and corrected for its size, with r²SCAN's changes of energy in a larger supercell of 160 atoms", "program": "VASP 6.6.1, with our DFT code for the band gap and the permittivities, and pydefect 0.10.1 for the correction", "known_error": "Only two deep acceptors' levels were checked, which were 0.06 and 0.13 eV deeper than measured; it binds localised holes less deeply than our study in r²SCAN, by up to 2 eV in the widest gaps; those tests had no larger supercell and no relaxation in the hybrid."}, "notes": ["Only the nearest neighbours are listed, so longer bonds may be left out. An element's sites are numbered in the order in which the structure lists them.", "The remaining notes are on the crystal's structure and ground state.", "r²SCAN puts Cu's and Ag's filled d levels too high, so such a compound's gap is typically 0.6 to 1.1 eV too narrow, and can close."], "caution": "Some of these results are doubtful; see the notes after them.", "structure": {"cell": {"a": 7.955, "b": 6.782, "c": 6.514}, "sites": [["Cu", "4b", 0.2474, 0.177, 0], ["Mg", "2a", 0, 0.3461, 0.4889], ["Si", "2a", 0, 0.6764, 0.9913], ["Se", "2a", 0, 0.3533, 0.8868], ["Se", "2a", 0, 0.6967, 0.344], ["Se", "4b", 0.2315, 0.8409, 0.8678]], "relaxed_in": "r²SCAN", "starting_structure": "a measured one from the Crystallography Open Database"}, "values": {"host_band_gap_eV": 2.17, "stable_charges": [0, -1], "further_charges_may_be_stable": true, "transition_levels": [{"charges": "0/-1", "above_valence_band_eV": 0.35, "below_conduction_band_eV": 1.82}], "capture_of_a_carrier": {"charge_before": 0, "captures": "electron", "zero_phonon_line_eV": 1.82, "relaxation_energy_eV": 0.16, "mean_phonon_energy_meV": 54, "huang_rhys_factor": null, "classical_barrier_to_nonradiative_capture_eV": 4.41, "emission_peak_if_radiative_eV": 1.66, "emission_width_at_300_K_eV": 0.24}}, "ground_state": {"method": "r²SCAN", "program": "our DFT code", "energy_above_hull_meV_per_atom": 14, "magnetic_order": "none"}, "notes_on_the_results": {"notes": ["Charges from +1 to −1 were calculated, in a supercell of 64 atoms whose images lie 12.3 Å apart. There, at one mean-value k-point, away from Γ, VASP relaxed 61 defect structures with PBEsol, and then, with r²SCAN, the best at each charge that the defect held. A relaxation stops, often at its first step in the second functional, once it is predicted to gain under 4 meV more in the first or 8 meV in the second, and that gain is counted. One that runs out of steps may have up to 50 meV left. The size correction (after Kumagai and Oba) uses a static permittivity of 8.8 to 9.3 by axis. Each of three sites of Se had its own search through the charges. The numbers here are for the site Se2, on which the defect costs least in r²SCAN, to within 0.05 eV, at a charge of 0.", "VASP then relaxed the perfect cell and three of the defect's structures in HSE06, on the same lattice. The perfect cell's atoms moved by up to 0.03 Å, which gained 0.08 eV, and the defect's structures were given the same moves beforehand. The valence-band top is the perfect cell's highest level, moved by r²SCAN's step from its k-point to the true top. The gap of 2.17 eV is HSE06's by our DFT code on r²SCAN's structure, plus the 0.07 eV by which relaxing widened it at the cell's k-point.", "With r²SCAN, VASP also relaxed the states that are stable or nearly so in a larger supercell, of 160 atoms whose images lie 15.9 Å apart, and corrected them likewise. That changed their energies by −0.01 eV at 0 and −0.01 eV at −1. HSE06 wasn't run in that cell, and its energies at those charges are given the same changes.", "As the Fermi level rises through the gap, the defect's charge goes from 0 to −1. (0/−1) lies 0.35 eV above the valence-band top and 1.82 eV below the conduction-band bottom. No positive state was found to be stable in the gap (but no starting structure put a second hole into the first one's distortion).", "Counting from the valence-band top, the study from r²SCAN's energies, in HSE06's gap of 2.10 eV on r²SCAN's structure, has (0/−1) at 0.46 eV. That study's energy at a charge of 0 isn't plain r²SCAN's, whose self-interaction tends to spread a carrier. The trapped hole's energy is taken from its orbital, as calculated in the same structure without that carrier.", "At a charge of −1, it has 1 Si at 1.67 Å, 2 Cu at 1.99 Å and 1 Mg at 2.02 Å, where Se had 1 Si at 2.29 Å, 2 Cu at 2.42 Å and 1 Mg at 2.55 Å, and lies 0.3 Å off the site. At a charge of 0, with one unpaired electron and 69% of the atoms' spin on two Cu and one N, it has 1 Si at 1.70 Å, 2 Cu at 1.96 Å and 1 Mg at 2.07 Å, where Se had 1 Si at 2.29 Å, 2 Cu at 2.42 Å and 1 Mg at 2.55 Å, and lies 0.3 Å off the site, and 2 Cu atoms have moved 0.7 Å towards the defect's site.", "The defect's own relaxation in HSE06 gained 0.06 eV at +1, 0.01 eV at 0 and 0.01 eV at −1. With self-interaction taken out, the study in r²SCAN traps a hole 0.46 eV from the valence-band top, at a charge of 0. Methods can differ by half an eV or more on such a carrier, even on one structure.", "At a charge of 0 the defect can capture an electron from the conduction-band bottom, which frees 1.82 eV. The atoms then move, by 2.4 amu^½ Å in mass-weighted distance, and give 0.16 eV to phonons, so the emission peaks at 1.66 eV. Of that relaxation, 0.06 eV is the correction for the cell's size, mostly for the ions' polarisation beyond it. The motion and its forces are only those within the cell. By the forces that set off that motion, the phonons' mean energy is 54 meV, and so the Huang–Rhys factor is 2.9. That makes the band 0.22 eV wide at half its height in the cold, and 0.24 eV at 300 K. The two states' parabolas cross 4.4 eV up, which is the classical barrier to capture without light. Any error in HSE06's gap passes into these energies. Stiff modes rule the phonons' mean energy, and far softer ones the atoms' motion, so that Huang–Rhys factor can't be trusted. In our one test, HSE06 put the emission of C in GaN 0.6 eV too low.", "The levels on the other sites are only for information, and are from r²SCAN's energies in the first supercell, counted from HSE06's valence-band top. On Se1 it costs 0.05 eV more in mid-gap, and has (0/−1) at 0.48 eV. On Se3 it costs 0.12 eV more in mid-gap, and has (0/−1) shallow, about 0.11 eV from the valence-band top by a hydrogen-like model."]}, "run_times": {"this_property": ["Our DFT code, r²SCAN single point (16 atoms, 36 k-points): 23 s on 4 vCPUs (AMD EPYC).", "Our DFT code, HSE06 single point with band energies (16 atoms, 54 k-points, bands at 5 k-points): 5.0 min on 16 vCPUs (AMD EPYC).", "Our DFT code, r²SCAN single point with band energies (16 atoms, 54 k-points, bands at 4 k-points): 20 s on 4 vCPUs (AMD EPYC).", "Our DFT code, r²SCAN DFPT Γ-point phonons, permittivity and Born charges with their ground state (16 atoms, 72 k-points, further k-points of its own for the field's response): 10 min on 4 vCPUs (Intel Xeon 6975P-C).", "pydefect, finite-size charge corrections, 73 runs: 2 to 5 s each on 4 vCPUs, summing to 3.2 min.", "Its runs, timed or not, include those on the perfect crystal, and the semilocal search for the defect's structures."]}}